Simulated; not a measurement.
{"material": "amorphous La₀.₈Zr₀.₂O₁.₆ on monolayer MoTe₂", "family": "amorphous insulators on monolayer channels", "design": {"channel": "MoTe2", "host": "La", "guest": "Zr", "share": 0.2, "nitrogen": 0}, "what": "one cell of amorphous La₀.₈Zr₀.₂O₁.₆", "formula": "La28Zr7O56", "method": "Quenched from the melt with the learned potential PET-MAD, which also gave the vibrations, and relaxed with its cell in r²SCAN (our DFT code). The gap with vibrations is from one snapshot, so its difference from the gap at rest is noisy. A gap is at Γ. It passes over one filled level for every 20 anions, and up to as many empty ones that are spread over fewer than ten atoms. The optical permittivity is from r²SCAN in VASP.", "check_against_measurements": {"summary": "This method failed its check, against 20 barriers for holes by photoemission on MoS₂ and WS₂ of one or more layers. A change of insulator was 1.31 eV off (root mean square), where 0.5 was allowed and predicting no change gives 1.28. The values were 1.0 eV off, and the worst, one each of TiO₂ and ZnO, 2.5 eV. Three changes of channel on silica were 0.95 eV off, against 0.57. Six conduction edges by internal photoemission were from 0.4 eV too low to 1.4 eV too high. These figures are from before hydrogen was tethered to the anions in the melt. The channel's gap, which the barrier for electrons subtracts, is unchecked, as are the density, the permittivity and the bonds.", "properties": {}}, "caveats": ["By our own rule, a cell is partly crystallised if its cations' strongest Bragg peak is over half a perfect crystal's. Glassy ones have 0.15 to 0.4 of it, and some lie between.", "The hybrid's gaps of these glasses can miss those of real films by about 2 eV either way. Silica's is 9.9 eV against a measured 8.9 (Afanas'ev and Stesmans, 2000)."], "quench_ps": 13.8, "partly_crystallised": false, "density_g_cm3": 6.08, "optical_permittivity_zz": 4.384, "gap_ev": {"r2scan": 3.848, "hse06": 4.859, "dielectric_dependent_pbe0": 5.414, "dielectric_dependent_pbe0_with_vibrations": 5.369}, "cations": {"La": {"anions_around": 6.75, "median_bond_angstrom": 2.472}, "Zr": {"anions_around": 5.571, "median_bond_angstrom": 2.087}}, "largest_force_left_ev_angstrom": 0.044, "structure_from_learned_potential": {"lattice_angstrom": [[11.364, 0.0, 0.0], [0.0, 11.364, 0.0], [0.0, 0.0, 11.364]], "sites_fractional": [["La", 0.7419, 0.3579, 0.62], ["O", 0.4616, 0.3592, 0.254], ["O", 0.6687, 0.2272, 0.1549], ["La", 0.4946, 0.8401, 0.6349], ["Zr", 0.0118, 0.8548, 0.9337], ["O", 0.5491, 0.5523, 0.3992], ["La", 0.971, 0.1789, 0.4295], ["O", 0.9713, 0.2908, 0.6251], ["O", 0.6342, 0.7717, 0.7931], ["O", 0.8599, 0.497, 0.7401], ["O", 0.7234, 0.0339, 0.8941], ["La", 0.6501, 0.3476, 0.3306], ["O", 0.4881, 0.0026, 0.7836], ["O", 0.5265, 0.2262, 0.9273], ["Zr", 0.4637, 0.5064, 0.562], ["La", 0.987, 0.5216, 0.5777], ["O", 0.4071, 0.7596, 0.0809], ["La", 0.788, 0.6716, 0.0857], ["La", 0.4345, 0.1876, 0.5379], ["O", 0.1109, 0.2042, 0.8092], ["O", 0.1595, 0.1717, 0.5285], ["La", 0.9349, 0.4784, 0.26], ["O", 0.4071, 0.4885, 0.7337], ["O", 0.1, 0.965, 0.0558], ["O", 0.389, 0.7738, 0.7969], ["O", 0.7281, 0.478, 0.1793], ["O", 0.82, 0.4723, 0.4412], ["La", 0.336, 0.3462, 0.922], ["La", 0.1724, 0.5881, 0.0796], ["La", 0.2413, 0.6381, 0.7532], ["La", 0.5051, 0.6021, 0.8646], ["Zr", 0.7138, 0.0467, 0.4708], ["O", 0.7106, 0.5724, 0.9162], ["O", 0.071, 0.0641, 0.2853], ["La", 0.9831, 0.4053, 0.8968], ["O", 0.7449, 0.2652, 0.8017], ["O", 0.9588, 0.5498, 0.0552], ["La", 0.681, 0.3619, 0.9986], ["La", 0.2529, 0.3643, 0.3318], ["La", 0.777, 0.0669, 0.1012], ["O", 0.1274, 0.4518, 0.735], ["O", 0.772, 0.2222, 0.4481], ["O", 0.1605, 0.7683, 0.2096], ["La", 0.456, 0.1597, 0.176], ["O", 0.633, 0.7218, 0.2221], ["O", 0.0917, 0.5213, 0.3972], ["O", 0.8451, 0.6945, 0.5908], ["O", 0.3133, 0.3876, 0.5284], ["La", 0.5375, 0.8869, 0.2832], ["La", 0.9194, 0.1325, 0.7747], ["O", 0.0479, 0.9569, 0.7909], ["O", 0.9147, 0.2177, 0.9918], ["O", 0.6247, 0.5679, 0.6499], ["O", 0.5574, 0.3509, 0.5319], ["O", 0.155, 0.7571, 0.949], ["O", 0.8822, 0.6857, 0.281], ["La", 0.2084, 0.684, 0.4092], ["Zr", 0.1695, 0.2898, 0.6622], ["La", 0.4852, 0.5624, 0.194], ["La", 0.2318, 0.0106, 0.4047], ["O", 0.3274, 0.2191, 0.7265], ["O", 0.3433, 0.9544, 0.2336], ["O", 0.3435, 0.9764, 0.5836], ["O", 0.1085, 0.6839, 0.6044], ["O", 0.6424, 0.869, 0.4749], ["O", 0.0843, 0.8603, 0.4389], ["O", 0.139, 0.3863, 0.0133], ["O", 0.2914, 0.5544, 0.2529], ["O", 0.5054, 0.457, 0.011], ["O", 0.0453, 0.3052, 0.2731], ["La", 0.722, 0.664, 0.4202], ["La", 0.9772, 0.8482, 0.6145], ["La", 0.5262, 0.8858, 0.9468], ["Zr", 0.2639, 0.872, 0.0948], ["O", 0.9083, 0.7509, 0.8245], ["O", 0.3355, 0.1778, 0.3535], ["O", 0.8136, 0.007, 0.3187], ["O", 0.3405, 0.9779, 0.9725], ["O", 0.8746, 0.0314, 0.5805], ["O", 0.6275, 0.1241, 0.6227], ["La", 0.9817, 0.8767, 0.2549], ["La", 0.273, 0.0262, 0.7868], ["O", 0.8801, 0.8627, 0.0606], ["La", 0.0989, 0.1821, 0.104], ["O", 0.3718, 0.6674, 0.5522], ["Zr", 0.612, 0.1322, 0.8055], ["Zr", 0.7688, 0.6541, 0.7558], ["O", 0.5905, 0.9848, 0.1189], ["O", 0.3005, 0.5526, 0.9347], ["O", 0.2935, 0.2256, 0.0857], ["O", 0.5647, 0.0864, 0.3769]]}, "structure_after_r2scan": {"lattice_angstrom": [[11.48, 0.114, 0.169], [0.114, 11.625, -0.181], [0.169, -0.181, 11.107]], "sites_fractional": [["La", 0.7475, 0.3484, 0.6195], ["O", 0.4629, 0.3568, 0.2653], ["O", 0.6669, 0.2319, 0.1501], ["La", 0.4987, 0.834, 0.6336], ["Zr", 0.0126, 0.8519, 0.9341], ["O", 0.5652, 0.5497, 0.3939], ["La", 0.9755, 0.1709, 0.4319], ["O", 0.9729, 0.2932, 0.6253], ["O", 0.6309, 0.7754, 0.8032], ["O", 0.8485, 0.4968, 0.7383], ["O", 0.7296, 0.0393, 0.8889], ["La", 0.6538, 0.3502, 0.3299], ["O", 0.4964, 0.0058, 0.7765], ["O", 0.5238, 0.2279, 0.9275], ["Zr", 0.4849, 0.5258, 0.5644], ["La", 0.9889, 0.5179, 0.5782], ["O", 0.412, 0.755, 0.0583], ["La", 0.7911, 0.6756, 0.0841], ["La", 0.4362, 0.1973, 0.5334], ["O", 0.1098, 0.2067, 0.8255], ["O", 0.1428, 0.1301, 0.5631], ["La", 0.9362, 0.469, 0.2535], ["O", 0.4106, 0.4995, 0.7294], ["O", 0.1017, 0.9556, 0.0561], ["O", 0.3805, 0.7775, 0.7877], ["O", 0.7287, 0.4779, 0.1777], ["O", 0.825, 0.471, 0.4408], ["La", 0.3336, 0.3476, 0.9234], ["La", 0.1645, 0.5887, 0.0825], ["La", 0.2392, 0.6346, 0.7501], ["La", 0.4919, 0.615, 0.8804], ["Zr", 0.7179, 0.0516, 0.4707], ["O", 0.6971, 0.5784, 0.9193], ["O", 0.0797, 0.0584, 0.2853], ["La", 0.9865, 0.4001, 0.8985], ["O", 0.7478, 0.2648, 0.8058], ["O", 0.9547, 0.5502, 0.0491], ["La", 0.6757, 0.3681, 0.9958], ["La", 0.251, 0.3614, 0.3183], ["La", 0.781, 0.0717, 0.1017], ["O", 0.1224, 0.4473, 0.7428], ["O", 0.7773, 0.2234, 0.4436], ["O", 0.1669, 0.7694, 0.2076], ["La", 0.4597, 0.1628, 0.1743], ["O", 0.6306, 0.7244, 0.2247], ["O", 0.0866, 0.5242, 0.3832], ["O", 0.8459, 0.6941, 0.5933], ["O", 0.2659, 0.3558, 0.5283], ["La", 0.5433, 0.8949, 0.2868], ["La", 0.9249, 0.1301, 0.7815], ["O", 0.0438, 0.9517, 0.7908], ["O", 0.9169, 0.2077, 0.0002], ["O", 0.6197, 0.6005, 0.6393], ["O", 0.5546, 0.3616, 0.5382], ["O", 0.1499, 0.7475, 0.943], ["O", 0.8849, 0.6852, 0.2774], ["La", 0.2028, 0.6822, 0.4074], ["Zr", 0.1651, 0.2817, 0.66], ["La", 0.488, 0.5637, 0.2008], ["La", 0.2345, 0.0046, 0.4084], ["O", 0.3255, 0.2178, 0.7269], ["O", 0.3488, 0.9413, 0.2304], ["O", 0.3592, 0.9736, 0.5746], ["O", 0.1039, 0.68, 0.6059], ["O", 0.6498, 0.879, 0.4738], ["O", 0.0836, 0.8595, 0.4426], ["O", 0.1329, 0.3875, 0.0284], ["O", 0.2948, 0.5543, 0.2504], ["O", 0.498, 0.4583, 0.0126], ["O", 0.0451, 0.296, 0.2754], ["La", 0.7303, 0.6646, 0.4173], ["La", 0.9703, 0.8471, 0.6156], ["La", 0.5294, 0.8989, 0.9439], ["Zr", 0.2688, 0.8656, 0.0876], ["O", 0.8987, 0.7487, 0.8346], ["O", 0.3304, 0.1721, 0.3558], ["O", 0.8227, 0.0136, 0.3165], ["O", 0.3356, 0.9804, 0.97], ["O", 0.8682, 0.0323, 0.5836], ["O", 0.6303, 0.1433, 0.6201], ["La", 0.9864, 0.8787, 0.2543], ["La", 0.276, 0.0275, 0.7749], ["O", 0.8814, 0.8643, 0.0663], ["La", 0.1039, 0.1745, 0.0984], ["O", 0.3709, 0.664, 0.538], ["Zr", 0.6159, 0.1342, 0.8039], ["Zr", 0.7663, 0.6574, 0.7609], ["O", 0.5966, 0.989, 0.1196], ["O", 0.2928, 0.5481, 0.9346], ["O", 0.294, 0.237, 0.0973], ["O", 0.5703, 0.0927, 0.3755]]}, "run_times": ["r²SCAN and HSE06 on the channel in our DFT code, 2 runs (3 to 12 atoms): 17 to 235 s each on 16 vCPUs (AMD EPYC, Intel Xeon).", "melt, quench and vibrations of the glass with PET-MAD, 6 runs (91 atoms): 1,679 to 1,784 s each on 4 vCPUs (AMD EPYC).", "r²SCAN relaxation of the glass in our DFT code, 6 runs (91 atoms): 136 to 759 s each on 16 vCPUs (AMD EPYC, Intel Xeon).", "levels of the glass in our DFT code, once with HSE06 and twice with dielectric-dependent PBE0, 6 runs (91 atoms): 269 to 463 s each on 16 vCPUs (AMD EPYC, Intel Xeon).", "melt and quench of the film with PET-MAD, 16 runs (142 atoms): 1,518 to 3,290 s each on 4 vCPUs (AMD EPYC).", "relaxation of the sheet on the film with PET-MAD and D3, 16 runs (178 atoms): 499 to 739 s each on 4 vCPUs (AMD EPYC).", "r²SCAN+rVV10 relaxation of the stack in our DFT code, 16 runs (178 atoms): 115 to 653 s each on 16 vCPUs (AMD EPYC, Intel Xeon)."]}